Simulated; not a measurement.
{"formula": "InAlO3", "space_group": "P6_3/mmc", "property": "point defect", "of": {"defect": "In vacancy"}, "method": {"name": "r²SCAN supercell at one k-point, searched from several starting structures in PBEsol, corrected for its size, and set against HSE06's band edges", "program": "VASP 6.6.1, with our DFT code for the band edges and the permittivity, and pydefect 0.10.1 for the correction", "known_error": "This sort of defect wasn't checked systematically, but donors' levels deeper than 0.1 eV were 0.4 eV from measured ones on average, and anion vacancies' 0.6 eV, and localised holes were up to 0.8 eV too deep; formation energies were 0.5 eV off for Schottky and Frenkel pairs, nearly all in halides, and a like calculation of neutral oxygen vacancies was 0.8 eV off."}, "notes": ["Charges from +3 to −3 were calculated, in a supercell of 90 atoms whose images lie 9.8 Å apart. There, at one mean-value k-point, away from Γ, VASP relaxed 30 defect structures with PBEsol, and then, with r²SCAN, the best at each charge that the defect held. A relaxation stops, often at its first step in the second functional, once it is predicted to gain under 4 meV more in the first or 8 meV in the second, and that gain is counted. One that runs out of steps may have up to 50 meV left. The size correction (after Kumagai and Oba) uses a static permittivity of 8.9 to 11.7 by axis.", "At a charge of −1 or above, the vacancy's holes can bond the anions around it in many ways. So further starting structures brought those anions together, or moved one towards the empty site. The most promising new structures, if any, were also relaxed in r²SCAN, and count where it finds them clearly lower. A still lower one isn't ruled out.", "The remaining notes are on the crystal's structure and ground state.", "The gap in r²SCAN is typically 20 to 30% too narrow, by our tests."], "caution": "Some of these results are doubtful; see the notes after them.", "values": {"host_band_gap_eV": 4.05, "stable_charges": null, "transition_levels": [{"charges": "-1/-2", "above_valence_band_eV": null, "below_conduction_band_eV": null}, {"charges": "-2/-3", "above_valence_band_eV": 2.31, "below_conduction_band_eV": 1.75, "kind": "hole localised at the defect"}], "formation_energy_with_fermi_level_at_valence_band_top_eV": {"+1": 5.5, "-1": null, "-2": 9.11, "-3": 11.42}, "formation_energy_with_fermi_level_in_mid_gap_eV": 5.06, "growth_for_these_energies": {"favours_the_defect": "most", "chemical_potentials_from_elements_at_0_K_eV": {"In": -2.98}, "in_equilibrium_with": ["the phases into which the crystal would decompose, in its place", "O₂ gas at 1000 K and 1 bar", "solid In₂O₃ from the Materials Project"]}, "opposite_growth": {"chemical_potentials_from_elements_at_0_K_eV": {"In": -0.03}, "in_equilibrium_with": ["the phases into which the crystal would decompose, in its place", "solid In₂O₃ from the Materials Project", "solid InO from Alexandria"], "adds_to_formation_energy_eV": 2.95}, "unpaired_electrons": {"-2": 1, "-3": 0}, "capture_of_a_carrier": {"charge_before": -2, "captures": "electron", "zero_phonon_line_eV": 1.74, "relaxation_energy_eV": 1.2, "mean_phonon_energy_meV": 60, "huang_rhys_factor": 20.0, "classical_barrier_to_nonradiative_capture_eV": 0.06, "emission_peak_if_radiative_eV": null, "emission_width_at_300_K_eV": null}}, "structure": {"cell": {"a": 3.251, "c": 11.871}, "sites": [["In", "2a", 0, 0, 0], ["Al", "2c", "1/3", "2/3", 0.25], ["O", "2b", 0, 0, 0.25], ["O", "4f", "1/3", "2/3", 0.0917]], "relaxed_in": "r²SCAN", "starting_structure": "a calculated one from the Materials Project"}, "ground_state": {"method": "r²SCAN", "program": "our DFT code", "energy_above_hull_meV_per_atom": 32, "magnetic_order": "none"}, "notes_on_the_results": {"notes": ["Aligned by the mean electrostatic potential, HSE06's valence-band top lies 0.84 eV below r²SCAN's, and its conduction-band bottom 0.17 eV above r²SCAN's, whose gap is 3.05 eV with the supercell's settings. Unless it is said below, a deep level stays put while those edges move, so its depth changes by that edge's shift.", "The level (−1/−2) isn't given: a further hole may well be held like the one before it, but this method can't show how deeply. At the level (−2/−3) the hole is localised on a single O (one with 1 Al and 2 In neighbours). Its energy is taken from the orbital that it empties, in the distorted cell with that orbital filled, since r²SCAN would spread it out, and moves with the valence-band top from r²SCAN to HSE06.", "At a charge of −3, its 6 nearest O (at first 2.17 Å away) move about 0.2 Å outwards. At a charge of +1, with two unpaired electrons and 52% of the atoms' spin on one O, one O atom nearby moves 2.3 Å, into the empty site, and then has 1 O at 1.36 Å. At a charge of −2 the defect has the localised hole. 81% of its orbital is on one O. The O's bond to Al, of 1.78 Å, lengthens by 0.12 Å, and its 2 bonds to In, of 2.08 Å, lengthen by 0.14 Å.", "These energies put the crystal 32 meV per atom above its competing phases of other formulas, so it is taken as level with them, which narrows the chemical potentials' range or fixes them.", "At a charge of −2 the defect can capture an electron from the conduction-band bottom, which frees 1.74 eV. The atoms then move, by 2.5 amu^½ Å in mass-weighted distance, and give 1.20 eV to phonons, so the emission peaks at 0.54 eV. Of that relaxation, 0.37 eV is the correction for the cell's size, mostly for the ions' polarisation beyond it. The motion and its forces are only those within the cell. By the forces that set off that motion, the phonons' mean energy is 60 meV, and so the Huang–Rhys factor is 20. That makes the band 0.63 eV wide at half its height in the cold, and 0.70 eV at 300 K. The two states' parabolas cross 0.06 eV up, which is the classical barrier to capture without light. Any error in HSE06's gap passes into these energies. Stiff modes rule the phonons' mean energy, so the Huang–Rhys factor is a lower bound. By these energies so much of what the capture frees goes to phonons that it would hardly give light, so its peak and width are only for information. In our tests in GaN, this method's emission peaks were 0.15 to 0.9 eV too low.", "These further numbers aren't settled. States at a charge of +2 and −1 aren't counted, since this method can't put a further, loosely held hole on the same footing as the trapped first one. If they are counted, then by r²SCAN's own states, at +3, +2, +1, 0, −1, −2 and −3, without the trapped one, (+2/+1) lies 0.75 eV above the valence-band top, (+1/−1) lies 1.30 eV above the valence-band top and (−1/−2) lies 1.34 eV above the valence-band top.", "With the Fermi level at the valence-band top, Al on In's site and a distant vacancy of Al together cost 1.4 eV less, so there this vacancy may turn into such a pair. By this method a hole also traps itself in the perfect crystal, by 0.68 eV, so no more than the rest of its depth binds it to the defect. Whether a charge more positive than −1 is stable isn't known, since that turns on an energy that this method can't give.", "These numbers aren't settled, and are only for information. The charges that came out stable are +1, −2 and −3. With the Fermi level at the valence-band top, the formation energy came out at 7.04 eV at a charge of 0 and 8.86 eV or less at −1. A bound isn't a run's energy, but that of the next charge with a weakly bound carrier added. Counted from the valence-band top, the runs put the level (+1/−2) at 1.21 eV.", "O₂ is taken as no richer than at 1000 K and 1 bar, and all else is at 0 K. With the Fermi level less than 0.25 eV below the conduction-band bottom its energy is below zero, so it would form until it had pushed the Fermi level back.", "The size correction reaches 2.7 eV, so the energy at a charge of −3 is less sure. Each charge's spin was chosen at a k-point that splits degenerate levels, and in PBEsol unless another came close there, so a higher one may be the true one. Only the nearest neighbours are listed, so longer bonds may be left out. HSE06 often makes so wide a gap too narrow, by a few tenths of an eV or, in the widest, by over 2 eV, so levels may lie further from one edge or both than is given, and one just inside the true gap may be missed. The edges' error also passes into the formation energies of charged states, and of those with a shallow or localised carrier.", "The remaining notes are on the crystal's structure and ground state.", "An estimate puts this formula's other structure higher. It rests on a stored DFT result in our DFT code's r²SCAN+rVV10, shifted by a fit to the scale of our DFT code's r²SCAN. Only the shift depends on a structure that a learned potential relaxed."]}, "run_times": {"this_property": ["Our DFT code, r²SCAN single point (10 atoms, 98 k-points): 3 s on 4 vCPUs (AMD EPYC 9R45).", "Our DFT code, HSE06 single point with band energies (10 atoms, 72 k-points, bands at 1 k-point): 7 s on 16 vCPUs (AMD EPYC).", "Our DFT code, r²SCAN single point with band energies (10 atoms, 243 k-points, bands at 4 k-points): 6 s on 4 vCPUs (AMD EPYC 7R13).", "Our DFT code, r²SCAN DFPT Γ-point phonons, permittivity and Born charges with their ground state (10 atoms, 98 k-points, further k-points of its own for the field's response): 20 s on 4 vCPUs (AMD EPYC 9R45).", "pydefect, finite-size charge corrections, 43 runs: 1 to 4 s each on 4 vCPUs, summing to 96 s.", "Its runs, timed or not, include those on the perfect crystal, and any on an element, but not those behind its hull of competing phases."]}}